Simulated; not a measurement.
{"formula": "FeCo2B", "space_group": "Pnma", "property": "magnetic moments under pressure", "method": {"name": "r²SCAN, from cells of slightly less and more volume with the shape and atoms relaxed, at 0 K", "program": "dft", "known_error": "In our tests of r²SCAN on three strongly magnetic metals, the net moment's fall with pressure was within 12% of the measured one in two of them, but three times too small in YFe₂, and in 29 crystals whose d ln m/d ln V was 1 or more, another meta-GGA found no magnetic order in half, and typically differed by a factor of two in the rest."}, "notes": ["The remaining notes are on the crystal's structure and ground state.", "r²SCAN puts the magnetic metals Cr, Fe and Co too low in energy beside many of their compounds, so one that has been made can seem unstable, most of all where that element is among its competing phases.", "r²SCAN can give a metal moments that are too large, or that the real one lacks, and can choose the wrong order."], "structure": {"cell": {"a": 5.255, "b": 6.524, "c": 4.44}, "sites": [["Fe", "4c", 0.0196, 0.25, 0.1228], ["Co", "8d", 0.1786, 0.0523, 0.656], ["B", "4c", 0.3886, 0.25, 0.9202]], "relaxed_in": "r²SCAN", "starting_structure": "a calculated one from the Materials Project"}, "values": {"log_moment_slope_with_log_volume": 0.71, "hydrostatic_bulk_modulus_GPa": 233}, "ground_state": {"method": "r²SCAN", "program": "dft", "energy_above_hull_meV_per_atom": 74, "magnetic_order": "ferromagnetic"}, "notes_on_the_results": {"notes": ["With 2% less and more volume (steps of 0.02 in ln V), and the shape and atoms relaxed, in the same magnetic order, the pressure changes by +4.92 and −4.41 GPa, which is a bulk modulus of 233 GPa. Each 1% of volume changes a by 0.40%, b by 0.27% and c by 0.33%.", "The integral of the spin density's size, which is 1.60 μB per atom, changes by −1.38% when squeezed and by +1.48% when stretched, so d ln m/d ln V is 0.71. The net moment changes by −0.064 and +0.074 μB per formula unit."]}, "run_times": {"this_property": ["r²SCAN relaxation in a fixed cell, 8 runs (16 atoms, 560 k-points, spin-polarised): from 75 s (3 steps) to 5.9 min (5 steps) on 16 vCPUs, summing to 20 min."]}}